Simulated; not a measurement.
{"formula": "FeRuPtGa", "space_group": "F-43m", "property": "optical response and colour of a metal", "method": {"name": "r²SCAN", "program": "dft", "known_error": "In our tests on 21 metals, its reflectance near 633 nm missed the measured one by 4 percentage points in the median, but by 19 to 28 in copper, TiN and AuAl₂, and in an earlier test by 38 in VN."}, "notes": ["The spectrum is that of independent particles, without local fields or spin–orbit coupling. The free electrons' damping isn't calculated, but taken as 0.1 eV. The transitions between bands are smeared by 0.1 eV, and their lifetimes, which would smooth peaks and dips, are left out.", "A reflectance is a flat surface's at normal incidence, and the colour is that of its mirror reflection in daylight. They and ε are means over polarisations. The film is free-standing and has that mean ε, and the sunlight is AM1.5G. The sphere is far smaller than the wavelength, and a value for a range is a mean over photon energy. The dip is the lowest clear local minimum from 390 to 750 nm, and its place is only rough.", "These are the figures of the magnetic order that is given, and can change much with that order. The plasma energy and colour can be far off if the moments are false.", "The lowest plasmon is taken as the first energy at which ε₁ rises through zero with an ε₂ under 2, or under 5 if that zero is sharp. The strongest peak of energy loss can lie far higher. Over 8 eV ε₁ often grazes zero, so the plasmon can be many eV wide, and another zero could have counted. Its energy hasn't been tested against measurement.", "The remaining notes are on the crystal's structure and ground state.", "The magnetic orders were compared without spin–orbit coupling, which is strong on Ru, and can change which is lowest.", "r²SCAN can give a metal moments that are too large, or that the real one lacks, and can choose the wrong order."], "structure": {"cell": {"a": 6.044}, "sites": [["Fe", "4a", 0, 0, 0], ["Ru", "4c", 0.25, 0.25, 0.25], ["Pt", "4d", 0.75, 0.75, 0.75], ["Ga", "4b", 0.5, 0.5, 0.5]], "relaxed_in": "r²SCAN", "starting_structure": "a calculated one from the Alexandria database"}, "values": {"unscreened_plasma_energy_of_free_electrons_eV": 4.43, "lowest_plasmon_eV": 19.85, "interband_onset_eV": null, "reflectance_percent": {"450 nm": 58, "550 nm": 52, "633 nm": 53, "650 nm": 53}, "permittivity_at_633_nm": {"ε1": 13, "ε2": 26}, "dip_in_reflectance": {"wavelength_nm": 530, "reflectance_percent": 51}, "interband_ε2": {"0.5 eV": 18, "0.75 eV": 17, "1 eV": 17, "1.25 eV": 18, "1.5 eV": 19, "2 eV": 27, "3 eV": 19, "5 eV": 8.3}, "colour_CIELAB": {"L*": 78, "a*": 3, "b*": -4, "C*": 5}, "sunlight_absorbed_by_an_opaque_piece_percent": 47, "daylight_through_a_10_nm_film_percent": 17, "absorption_of_a_small_sphere_in_water_um2_per_um3": {"400 to 700 nm": 9.9, "700 to 1350 nm": 4.4}, "mean_interband_ε2_from_800_to_2500_nm": 18}, "ground_state": {"method": "r²SCAN", "program": "dft", "energy_above_hull_meV_per_atom": 0, "magnetic_order": "ferromagnetic"}, "notes_on_the_results": {"notes": ["The mean ε₁ first rises through zero at 0.84 eV, but with an ε₂ of 20 that is too damped to count as a plasmon. The lowest zero that is sharp, or has little loss, is the plasmon at 19.85 eV.", "Up to 8 eV, the mean ε₂ of the transitions between bands has local peaks of 27 at 2.0 eV, 29 at 2.6 eV and 7.9 at 7.5 eV. It is already over 1 at 0.3 eV, the lowest energy that is looked at, so no onset is given. A clear window, in which it stays under 1 just above the plasmon, is looked for only where the plasmon lies under 5 eV.", "The absorption of a small sphere of it in water has no strong, clear peak between 0.5 and 5 eV, but rises to 54 μm² per μm³ by 5 eV. The sphere's plasmon needs ε₁ near −3.5 and a small ε₂."]}, "run_times": {"this_property": ["r²SCAN single point with independent-particle optics (4 atoms, 16×16×16 k-mesh, 68 bands, k·p interpolation between the k-points, spin-polarised): 2.2 min on 4 vCPUs (Intel Xeon)."]}}